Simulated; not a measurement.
{"formula": "U2Ir2Sn", "space_group": "P4/mbm", "property": "orbital make-up of the electronic states", "method": {"name": "r²SCAN, with Löwdin's projections of the states", "program": "our DFT code", "known_error": "In our tests on 61 crystals, our DFT code and VASP agreed within 0.05 eV on a centre and 1 point on a share nine times in ten, but another choice of orbitals often changes a share by 10 to 60% of itself, and typically moves a centre by 0.1 eV, or by 0.3 for an early metal's d and 0.7 for a metal's p."}, "notes": ["Our DFT code projects the states on free atoms' orbitals, made orthogonal by Löwdin's method, and our own script averages over energy, so counts and shares are approximate.", "A shell's centre is the mean energy of the middle 80% of its filled states, over all its element's atoms, and its marks are the means around their 10% and 90% points. Its count includes its share of the bonds, so a formally empty shell has one too.", "Energies are from the Fermi level, and states are counted down to −12 eV, or −17 for U 6d, Sn 5s and Sn 5p. A shell may have gaps between its marks, so its centre is a mean and needn't be a level. Weight in a distant band can pull a mark far out, and the centre too.", "In reality the 5f states of U are much changed by spin–orbit coupling and by correlation, which are left out, so their figures are only a rough guide.", "Densities of states are of both spins, and are converged to about 5%, except beside narrow peaks and in dips. Those at the Fermi level are averaged over about 0.1 eV, so beside a steep edge they take in its tail.", "The rest of the states lies in shells that aren't named, such as most elements' outer s, or in no orbital, as between the atoms. Most metals' empty p shells aren't projected on, so their neighbours' counts and shares take in part of that weight.", "The d shell of U is wide enough to take in part of the neighbours' states, so its weight in the filled states and at the Fermi level can be too high.", "These states are calculated without spin–orbit coupling, which would split Ir 5d and Sn 5p.", "The remaining notes are on the crystal's structure and ground state.", "A partly filled 5f shell has several states in r²SCAN, and a calculation can end in one that is up to 0.1 eV per atom above the lowest, with another gap and another ranking of the magnetic orders. In our tests, r²SCAN's volumes for metals with moments on uranium ran from 4% too small to 7% too large.", "DFT can miss strong correlation in the 5f bands of uranium, so the real states at the Fermi level may be quite different.", "r²SCAN can give a metal moments that are too large, or that the real one lacks, and can choose the wrong order."], "caution": "The crystal's structure or ground state is in some doubt; see the notes after the results.", "structure": {"cell": {"a": 7.654, "c": 3.615}, "sites": [["U", "4g", 0.1697, 0.6697, 0], ["Ir", "4h", 0.3649, 0.8649, 0.5], ["Sn", "2b", 0, 0, 0.5]], "relaxed_in": "r²SCAN", "starting_structure": "a calculated one from the Materials Project"}, "values": {"filled_shells": {"U 6d": {"electrons_per_atom": 2.8, "centre_eV": -3.33, "lower_mark_eV": -6.1, "upper_mark_eV": -0.7}, "U 5f": {"electrons_per_atom": 2.9, "centre_eV": -0.99, "lower_mark_eV": -3.2, "upper_mark_eV": -0.2}, "Ir 5d": {"electrons_per_atom": 7.8, "centre_eV": -3.16, "lower_mark_eV": -4.6, "upper_mark_eV": -1.6}, "Sn 5s": {"electrons_per_atom": 1.3, "centre_eV": -7.71, "lower_mark_eV": -9.0, "upper_mark_eV": -2.4}, "Sn 5p": {"electrons_per_atom": 2.4, "centre_eV": -3.13, "lower_mark_eV": -5.2, "upper_mark_eV": -0.7}}, "states_at_the_fermi_level_per_eV_per_atom": 1.35, "mean_states_per_eV_per_atom_in_ranges_from_the_fermi_level": {"−1.5 to 0 eV": 0.99, "−0.3 to 0 eV": 1.05, "0 to 0.3 eV": 1.16, "0 to 1.5 eV": 1.74}, "shares_at_the_fermi_level_percent": {"U 5f": 64, "U 6d": 16, "Ir 5d": 10, "Sn 5p": 4, "Sn 5s": 1, "the rest": 5}, "states_at_the_fermi_level_per_eV_per_atom_of_its_element": {"U 6d": 0.54, "U 5f": 2.17, "Ir 5d": 0.33, "Sn 5s": 0.034, "Sn 5p": 0.27}}, "ground_state": {"method": "r²SCAN", "program": "our DFT code", "energy_above_hull_meV_per_atom": 21, "magnetic_order": "antiferromagnetic"}, "notes_on_the_results": {"notes": ["Within 1.5 eV of the Fermi level the density of states, per eV and atom and averaged over about 0.1 eV, is highest (3.31) at +1.40 eV. Within 1.5 eV of the Fermi level it is lowest (0.47) at −1.35 eV.", "The remaining notes are on the crystal's structure and ground state.", "The ground state's moments on uranium are the spins alone, without the orbital moments that spin–orbit coupling brings. The real moments on uranium, and their order, may be quite different, and in many such metals they vanish.", "In its magnetic order, a distortion shifts atoms by up to 0.01 Å, which is averaged out in the structure that is given."]}, "run_times": {"this_property": ["Our DFT code, r²SCAN single point with density of states (20 atoms, 6×6×6 k-mesh, 11×11×11 k-mesh for the density of states, spin-polarised): 3.8 min on 16 vCPUs (AMD EPYC)."]}}